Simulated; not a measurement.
{"formula": "NbCrGaC", "space_group": "P-3m1", "property": "magnetocrystalline anisotropy and orbital moments", "method": {"name": "r²SCAN with spin–orbit coupling, in the projected form, by second variation, summed by tetrahedra", "program": "dft", "known_error": "On 20 ferromagnetic metals in our tests, given their measured structures and orders, it had the measured easy direction for 16 and the anisotropy constant within a factor of two for 10, but another order can reverse its sign. r²SCAN has no unique form for spins that can tilt. On 60 random magnets with small cells, in the DFT code but with smearing, older PAW data and coarser k-meshes, the spin–orbit part in its multicollinear form, which we trust less, differed from the projected form's by a median of 21%, and had the other sign for 6. In the projected form, second variation came within 10% of self-consistent runs for 56 of the 58 of those that had both."}, "notes": ["In the calculated order, spins are opposed in all of the Cr–Cr pairs at 2.66 Å and in none at 3.07 Å. The real crystal's pattern can be another.", "The anisotropy is for 0 K, and includes the dipolar energy. We haven't tested the orbital moments against measurements.", "The remaining notes are on the crystal's structure and ground state.", "r²SCAN puts the magnetic metals Cr, Fe and Co too low in energy beside many of their compounds, so one that has been made can seem unstable, most of all where that element is among its competing phases.", "r²SCAN can give a metal moments that are too large, or that the real one lacks, and can choose the wrong order."], "caution": "Some of these results are doubtful; see the notes after them.", "structure": {"cell": {"a": 3.075, "c": 13.09}, "sites": [["Nb", "2d", "1/3", "2/3", 0.0954], ["Cr", "2d", "1/3", "2/3", 0.4244], ["Ga", "2d", "1/3", "2/3", 0.7351], ["C", "1a", 0, 0, 0], ["C", "1b", 0, 0, 0.5]], "relaxed_in": "r²SCAN", "starting_structure": "a calculated one from the Open Quantum Materials Database"}, "values": {"anisotropy_constant_MJ_per_m3": -0.19, "anisotropy_energy_meV_per_magnetic_atom": -0.063, "easy_plane_at_right_angles_to": "c", "direction_is_clear_of_the_k_point_error": true, "orbital_moments_μB": {"spins along c": {"Cr": -0.012}, "spins along a": {"Cr": -0.017}}}, "ground_state": {"method": "r²SCAN", "program": "dft", "energy_above_hull_meV_per_atom": 55, "magnetic_order": "antiferromagnetic"}, "notes_on_the_results": {"notes": ["Spin–orbit coupling is added to the collinear state by second variation. In r²SCAN the spin moments within atomic spheres are Cr ±2.09, Ga ±0.04 μB.", "The spins lie in the plane at right angles to c. Along c they cost 0.063 meV per magnetic atom more, so K = −0.188 MJ/m³, to within about 0.025 from the k-points and how they are summed.", "In meV per magnetic atom, the energy along a less that along c is made of +0.025 from spin–orbit coupling in second variation with smearing, −0.008 from removing the smearing and −0.080 from the dipolar fields between the atoms (without a sample's shape). Half the change in each element's spin–orbit energy is Nb −0.043, Cr +0.062, Ga +0.005, C +0.000. That splits what two elements cause together equally between them, and would add up to the first part if second order were exact.", "Orbital moments are means over a site's atoms, projected on orthogonalised (Löwdin) atomic orbitals, in second variation, and positive where parallel to the atom's spin.", "The elements' parts nearly cancel, so second variation may be far off a self-consistent result.", "The dipolar part is summed over the spin density of the run without spin–orbit coupling. It leaves out each atom's field on itself, taking an atom to be all the points that lie nearest to it. With touching spheres as the atoms, it would be −0.075 meV per magnetic atom, in place of −0.080.", "In its projected form, r²SCAN sees the spin density only along the direction that is being tested, so a tilt of the spins away from that direction has no exchange field.", "The finest k-mesh has 11,664 points. The directions' energies are summed on it by tetrahedra, which have no smearing but converge more slowly with the k-mesh. The density, the spin and orbital moments and the elements' shares have a Gaussian smearing of 0.1 eV. The PAW data and the cutoff, of 528 eV, are the defaults of the DFT code."]}, "run_times": {"this_property": ["r²SCAN single point (8 atoms, 432 k-points, spin-polarised): 74 s on 4 vCPUs (Intel Xeon).", "NumPy and SciPy, dipolar sum over the spin density: 10 s on 4 vCPUs (Intel Xeon).", "r²SCAN single point with force-theorem magnetic anisotropy, continued from the converged state, 2 runs (8 atoms, 432 k-points, spin-polarised): 9.8 min (3,456-point k-mesh for the non-self-consistent bands) and 25 min (11,664-point k-mesh for the non-self-consistent bands) on 4 vCPUs (Intel Xeon).", "Together these used 2.4 vCPU-hours."]}}